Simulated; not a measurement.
{"formula": "Ra2HOAt", "space_group": "C2/m", "property": "spin–orbit splittings at the band edges", "method": {"name": "r²SCAN with spin–orbit coupling", "program": "dft", "known_error": "In our tests on 11 semiconductors with no atom heavier than tellurium, r²SCAN's split-off energies were typically 5% under the measured ones (in Carrier and Wei, arXiv:cond-mat/0403409), while its gaps are usually too narrow, and its spin splittings have had only one test against measurement (Sakano et al., arXiv:1205.3005)."}, "notes": ["The bands, and so the gap, were made self-consistent with spin–orbit coupling, with no atom moved.", "The crystal has an inversion, which with time reversal keeps every level twofold, so no band's spins are split.", "Coordinates of k are in the reciprocal axes of the conventional cell.", "The remaining notes are on the crystal's structure and ground state.", "Nearly all the compounds of At and Ra from which the hull is built are copies of like elements' compounds, so a missing competing phase is likelier than usual.", "Spin–orbit coupling, left out unless a result names it, is strong in At. In our r²SCAN tests it raised four astatides' formation energies by 0.2 eV per At atom, lowered KAtF₄'s by as much, and narrowed the astatides' gaps by up to 0.9 eV.", "The gap in r²SCAN+rVV10 is typically 20 to 30% too narrow, by our tests."], "structure": {"cell": {"a": 14.638, "b": 4.487, "c": 10.971, "beta": 119}, "sites": [["Ra", "4i", 0.0395, 0, 0.3044], ["Ra", "4i", 0.3508, 0, 0.9445], ["O", "4i", 0.4667, 0, 0.825], ["H", "4i", 0.1488, 0, 0.9265], ["At", "4i", 0.3307, 0, 0.3615]], "relaxed_in": "r²SCAN+rVV10", "starting_structure": "a guess, made by putting other elements into another crystal's structure, with its cell estimated from like compounds, by learned potentials and a fit to DFT's volumes"}, "values": {"r²SCAN_gap_without_the_coupling_eV": 3.08, "r²SCAN_gap_with_the_coupling_eV": 2.98, "valence_top_at": "zone-boundary point k = (0, 0, 0.5)", "conduction_bottom_at": "zone-boundary point k = (0, 0, 0.5)", "valence_spin_splitting_meV": 0, "valence_spin_splitting_coefficient_α_eV_Å": 0, "conduction_spin_splitting_meV": 0, "conduction_spin_splitting_coefficient_α_eV_Å": 0}, "ground_state": {"method": "r²SCAN+rVV10", "program": "dft", "energy_above_hull_meV_per_atom": 0, "magnetic_order": "none"}, "notes_on_the_results": {"notes": ["Without the coupling, neither edge is a threefold level that lies clear of the other bands, so no split-off energy is given."]}, "run_times": {"this_property": ["r²SCAN single point, 2 runs (10 atoms): 27 s (30 k-points) and 56 s (120 k-points) on 4 vCPUs (Intel Xeon).", "r²SCAN single point with band energies (10 atoms, 30 k-points, bands at 91 k-points): 20 s on 16 vCPUs (Intel Xeon).", "r²SCAN single point with band energies (10 atoms, 30 k-points, bands at 39 k-points): 43 s on 4 vCPUs (Intel Xeon).", "r²SCAN+SOC single point with band energies (10 atoms, 30 k-points, with a search for the band edges over many further k-points): 8.7 min on 16 vCPUs (Intel Xeon).", "Together these used 2.5 vCPU-hours."]}}